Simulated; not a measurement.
{"formula": "Sr2YUO6", "space_group": "P2_1/c", "property": "magnetic ordering temperature, exchange couplings and magnons", "method": {"name": "r²SCAN+U (U = 1 eV on uranium) fit to collinear orders' energies, with a classical Monte Carlo", "program": "The DFT code and UppASD 6.0.2", "known_error": "Our tests had too few crystals with such spins to give its error."}, "notes": ["These values belong to the calculated collinear order, which may well not be the real one, and another order would have others.", "The couplings are from the energies of collinear orders, with the relaxed crystal held. 17 runs were made, in cells of up to 40 atoms. The k-meshes have 16 to 36 points.", "The Curie–Weiss temperature is much rougher than an ordering temperature, and can have the wrong sign where couplings compete.", "With the same couplings, quantum spins S would have mean-field and Curie–Weiss temperatures (S + 1)/S times as large as these classical ones.", "With a U the couplings and magnons may still be too strong. Classical spins order too low, which can hide that in the temperature.", "The remaining notes are on the crystal's structure and ground state.", "The ground state's moments on uranium are the spins alone, without the orbital moments that spin–orbit coupling brings. The real moments on uranium, and their order, may be quite different, or they may vanish.", "In our tests on UO₂, CeO₂ and CeF₃, the gap in r²SCAN+U was about 1 to 3 eV too narrow (against the measured gaps in Chen and Kaltsoyannis, J. Phys. Chem. C 126, 11426, 2022; Lukens et al., Chemical Science, 2023; and Itoh et al., Journal of Luminescence, 2009).", "With spin–orbit coupling a gap in r²SCAN+U is usually too narrow, so it needn't be nearer the real one than the gap without.", "r²SCAN+U can choose the wrong magnetic order, or give one to a crystal that really has none."], "caution": "Some of these results are doubtful; see the notes after them.", "values": {"curie_temperature_K": null}, "structure": {"cell": {"a": 5.951, "b": 6.084, "c": 10.366, "beta": 125.07}, "sites": [["Sr", "4e", 0.2609, 0.0444, 0.7493], ["Y", "2a", 0, 0, 0], ["U", "2d", 0.5, 0, 0.5], ["O", "4e", 0.1564, 0.038, 0.2564], ["O", "4e", 0.2606, 0.6978, 0.0511], ["O", "4e", 0.3589, 0.2106, 0.0557]], "relaxed_in": "r²SCAN+U (U = 1 eV on uranium)", "starting_structure": "a calculated one from the Alexandria database"}, "ground_state": {"method": "r²SCAN+U", "program": "dft", "energy_above_hull_meV_per_atom": 0, "magnetic_order": "ferromagnetic", "kind_of_order_is_decided_in_this_method": false}, "notes_on_the_results": {"notes": ["Because of the f moments of U, none of the figures below is given as a value.", "They are fitted to E = −Σ J e·e over pairs of unit vectors, so a positive J favours parallel spins. There are 6 couplings, out to 8.5 Å, which take in those of longer bonds. The fit has no separate term for one bond within that reach, at 8.51 Å, so its coupling is either missing or taken in by others. The fit misses the energies by 0.00 meV per spin, where those energies span 0.33 meV per spin. The spins are U 1.0 μB, by the orders' net moments. Spin–orbit coupling is left out, and the functional describes the f moments of U badly, so what follows may be far from the truth. One of the orders lies 0.22 meV per spin below the calculated order.", "The chief couplings in meV, each with the first atom's number of such neighbours: U–U +0.01 (2 at 5.95 Å), +0.02 (4 at 6.01 Å), +0.01 (4 at 6.01 Å), 0.00 (2 at 6.08 Å), −0.04 (2 at 8.48 Å), −0.09 (2 at 8.51 Å).", "All of one atom's couplings add up to: U −0.13 meV.", "Cooled in UppASD, the model ends in another collinear order, 0.22 meV per spin below this order. In that state the U–U pairs at 8.48 Å that are parallel in this order have a mean cosine of −1.00, and the U–U pairs at 8.51 Å that are parallel in this order have a mean cosine of −1.00.", "In a classical Monte Carlo (UppASD) the cooled state orders at 0.82 K, against 1.2 K in mean field. That state isn't the collinear order that was calculated. The order's stiffness depends on distant couplings, which stand in for all longer ones, so the Monte Carlo's figure is rough. The Curie–Weiss temperature is −0.51 K for these classical spins.", "The remaining notes are on the crystal's structure and ground state.", "The magnetic order is undecided, since the lowest states are too close to rank with confidence.", "The gap depends on the order: in r²SCAN+U and on the same k-points, another state, with opposed spins and no net moment, has a gap that is 0.12 eV wider."]}, "run_times": {"this_property": ["r²SCAN+U single point, 16 runs (spin-polarised): from 27 s to 74 s (both of those: 40 atoms, 16 k-points) on 16 vCPUs, summing to 13 min.", "r²SCAN+U single point (20 atoms, 36 k-points, spin-polarised): 56 s on 4 vCPUs (Intel Xeon).", "UppASD, classical Heisenberg Monte Carlo temperature scan with the model's ground state (2 spins and 16 couplings per cell, supercells of some thousands of spins): 30 s on 16 vCPUs (AMD EPYC).", "Together these used 3.6 vCPU-hours."]}}